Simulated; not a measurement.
{"formula": "Sc3NiRu2", "space_group": "Cmmm", "property": "relaxed structure and formation energy", "method": {"name": "r²SCAN", "program": "dft", "known_error": "On alloys and other crystals with few anions or none in our tests, it missed measured formation enthalpies by 0.05 eV per atom and volumes by 1.5% on average. Its competing phases and elements may have used any of our builds. Put on one zero, their energies agreed within 0.13 meV per atom in nine of ten, but about one magnetic run in fifty ended in another state."}, "notes": ["A learned potential took the relaxation's first steps, and DFT finished it. No distortion of lower symmetry was looked for, except any that an order of spins or orbitals brings, so the crystal may be unstable against one.", "The hull is built from a list of measured and predicted phases of these elements, in the same method. Most of those were relaxed by a learned potential and then loosely by DFT, which in a few left the potential's cell as it was.", "In our tests the cohesive energies of 22 transition metals missed by 0.4 eV per atom on average, and a compound carries its elements' errors in proportion.", "The states at the Fermi level are averaged over about 0.1 eV.", "A label such as Sc1 counts that element's sites, in the structure's order.", "The formation energy is relative to hcp Sc (ferromagnetic in r²SCAN, unlike the real metal; the moments lower that metal by about 40 meV per Sc atom), ferromagnetic fcc Ni and hcp Ru."], "structure": {"cell": {"a": 4.488, "b": 13.394, "c": 3.203}, "sites": [["Sc", "2a", 0, 0, 0], ["Sc", "4i", 0, 0.3318, 0], ["Ni", "2c", 0.5, 0, 0.5], ["Ru", "4j", 0, 0.1642, 0.5]], "relaxed_in": "r²SCAN", "before_relaxation": {"source": "a calculated one from the Alexandria database", "space_group": "Cmmm", "cell": {"a": 4.513, "b": 13.448, "c": 3.238}, "sites": [["Sc", "2a", 0, 0, 0], ["Sc", "4i", 0, 0.3315, 0], ["Ni", "2c", 0.5, 0, 0.5], ["Ru", "4j", 0, 0.1643, 0.5]]}}, "values": {"formation_energy_eV_per_atom": -0.588, "energy_above_hull_meV_per_atom": 0, "cohesive_energy_eV_per_atom": 5.48, "band_gap_eV": 0.0, "states_at_fermi_level_per_eV_per_atom": 0.44, "unenhanced_sommerfeld_coefficient_mJ_per_K2_per_mol_of_atoms": 1.04, "density_g_per_cm3": 6.83, "volume_Å3_per_atom": 16.04, "magnetic_order": "none", "dimensions_of_bonding": 3, "is_polar": false, "nearest_neighbours_Å": {"Sc–Ru": 2.72, "Sc–Ni": 2.76}, "neighbours": {"Sc1": "4 Ru at 2.72 Å, 4 Ni at 2.76 Å and 6 Sc (4 at 3.18 and 2 at 3.20 Å)", "Sc2": "6 Ru at 2.76 Å, 2 Ni at 2.76 Å and 6 Sc (2 at 3.14, 2 at 3.18 and 2 at 3.20 Å)", "Ni": "8 Sc at 2.76 Å, 4 Ru at 3.14 Å and 2 Ni at 3.20 Å", "Ru": "8 Sc (2 at 2.72 and 6 at 2.76 Å), 2 Ni at 3.14 Å and 4 Ru (2 at 3.20 and 2 at 3.21 Å)"}, "lowest_mixture_of_other_formulas": [{"formula": "Sc4NiRu3", "space_group": "P4/mmm", "share_of_atoms": 0.667, "formation_energy_eV_per_atom": -0.587, "structure_is_from": "Alexandria"}, {"formula": "Sc2NiRu", "space_group": "P4/mmm", "share_of_atoms": 0.333, "formation_energy_eV_per_atom": -0.584, "structure_is_from": "OQMD"}], "energy_above_that_mixture_meV_per_atom": -2}, "notes_on_the_results": {"notes": ["Another structure of this formula, one from OQMD in space group P4/mmm, lies 1 meV per atom above the crystal, which counts as a tie, and has nearly the same volume.", "No lower state came from starting with parallel or opposed spins."]}, "run_times": {"relaxation_and_ground_state": ["The learned potential PET-OMat, first guess at the structure, which DFT may not use (6 atoms): 9 s on 4 vCPUs (AMD EPYC).", "r²SCAN single point, 10 runs: from 6 s (6 atoms, 320 k-points, light settings) to 25 s (12 atoms, 160 k-points, spin-polarised, light settings) on 4 vCPUs (AMD EPYC), summing to 2.2 min.", "r²SCAN single point, 2 runs (12 atoms, spin-polarised, light settings): 11 s (192 k-points) and 13 s (168 k-points) on 16 vCPUs (AMD EPYC).", "r²SCAN relaxation (6 atoms, 384 k-points, 4 steps): 14 s on 4 vCPUs (AMD EPYC).", "r²SCAN relaxation (6 atoms, 936 k-points, 4 steps): 11 s on 16 vCPUs (AMD EPYC).", "r²SCAN single point with band energies (6 atoms, 432 k-points, bands at 359 k-points): 7 s on 16 vCPUs (AMD EPYC).", "Together these used 22 vCPU-minutes."]}}